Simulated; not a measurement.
{"formula": "Cs2PbHg2Te4", "space_group": "C2/m", "property": "spin–orbit splittings at the band edges", "method": {"name": "r²SCAN with spin–orbit coupling", "program": "dft", "known_error": "In our tests on 11 semiconductors with no atom heavier than tellurium, r²SCAN's split-off energies were typically 5% under the measured ones (in Carrier and Wei, arXiv:cond-mat/0403409), while its gaps are usually too narrow, and its spin splittings have had only one test against measurement (Sakano et al., arXiv:1205.3005)."}, "notes": ["The bands, and so the gap, were made self-consistent with spin–orbit coupling, with no atom moved.", "The crystal has an inversion, which with time reversal keeps every level twofold, so no band's spins are split.", "Coordinates of k are in the reciprocal axes of the conventional cell.", "The remaining notes are on the crystal's structure and ground state.", "Without spin–orbit coupling, a narrow gap in r²SCAN+rVV10 of a compound of Sb, Te, Hg or Tl can be too wide as well as too narrow."], "structure": {"cell": {"a": 17.391, "b": 4.711, "c": 8.836, "beta": 108.78}, "sites": [["Cs", "4i", 0.1315, 0, 0.5665], ["Pb", "2a", 0, 0, 0], ["Hg", "4i", 0.3363, 0, 0.0245], ["Te", "4i", 0.2005, 0, 0.176], ["Te", "4i", 0.4896, 0, 0.2489]], "relaxed_in": "r²SCAN+rVV10", "starting_structure": "a calculated one from the Alexandria database"}, "values": {"r²SCAN_gap_without_the_coupling_eV": 0.7, "r²SCAN_gap_with_the_coupling_eV": 0.6, "valence_top_at": "near k = (1, 0.22, −0.5)", "conduction_bottom_at": "Γ", "valence_spin_splitting_meV": 0, "valence_spin_splitting_coefficient_α_eV_Å": 0, "conduction_spin_splitting_meV": 0, "conduction_spin_splitting_coefficient_α_eV_Å": 0}, "ground_state": {"method": "r²SCAN+rVV10", "program": "dft", "energy_above_hull_meV_per_atom": 0, "magnetic_order": "none"}, "notes_on_the_results": {"notes": ["Without the coupling, neither edge is a threefold level that lies clear of the other bands, so no split-off energy is given."]}, "run_times": {"this_property": ["r²SCAN single point, 2 runs (9 atoms): 10 s (36 k-points) and 29 s (135 k-points) on 4 vCPUs.", "r²SCAN single point with band energies (9 atoms, 80 k-points, bands at 113 k-points): 32 s on 16 vCPUs (Intel Xeon).", "r²SCAN single point with band energies (9 atoms, 80 k-points, bands at 34 k-points): 36 s on 4 vCPUs (Intel Xeon).", "r²SCAN+SOC single point with band energies (9 atoms, 48 k-points, with a search for the band edges over many further k-points): 28 s on 16 vCPUs (Intel Xeon).", "Together these used 21 vCPU-minutes."]}}